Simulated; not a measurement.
{"formula": "HgWO4", "space_group": "C2/c", "property": "electric field gradients and quadrupole couplings", "method": {"name": "r²SCAN", "program": "dft", "known_error": "These runs use's own PAW data, which differ from the ground state's."}, "notes": ["The gradients are for atoms at rest. Vzz is the tensor's principal value of largest size. A coupling is the size of eQVzz/h, for the isotope's tabulated quadrupole moment Q (Stone, IAEA, INDC(NDS)-0833, 2021). A site's number counts its element's sites in the structure's order.", "Spin–orbit coupling is left out, which can move the gradients at and beside Hg and W. In our tests it moved some heavy elements' by next to nothing, and Bi's in Bi₂Se₃ by over half.", "We haven't compared a gradient at Hg and W with measurement, so the known error doesn't cover it.", "The remaining notes are on the crystal's structure and ground state.", "The gap in r²SCAN is typically 20 to 30% too narrow, by our tests."], "caution": "Some of these results are doubtful; see the notes after them.", "structure": {"cell": {"a": 11.376, "b": 6.074, "c": 5.146, "beta": 112.59}, "sites": [["Hg", "4c", 0.25, 0.25, 0], ["W", "4e", 0, 0.1879, 0.25], ["O", "8f", 0.0962, 0.0918, 0.0301], ["O", "8f", 0.1152, 0.3649, 0.4734]], "relaxed_in": "r²SCAN", "starting_structure": "a measured one from the Crystallography Open Database"}, "values": {"sites": {"Hg": {"Vzz_1e21_V_per_m2": -48.9, "asymmetry": 0.46, "Vzz_axis": "towards a neighbouring O", "isotope": "201Hg", "quadrupole_coupling_size_MHz": 458, "highest_NQR_line_MHz": 237}, "W": {"Vzz_1e21_V_per_m2": -16.2, "asymmetry": 0.75}, "O1": {"Vzz_1e21_V_per_m2": 7.94, "asymmetry": 0.85, "isotope": "17O", "quadrupole_coupling_size_MHz": 4.91, "highest_NQR_line_MHz": 1.33}, "O2": {"Vzz_1e21_V_per_m2": 2.92, "asymmetry": 0.11, "isotope": "17O", "quadrupole_coupling_size_MHz": 1.81, "highest_NQR_line_MHz": 0.541}}}, "ground_state": {"method": "r²SCAN", "program": "dft", "energy_above_hull_meV_per_atom": 0, "magnetic_order": "none"}, "notes_on_the_results": {"notes": ["Where the asymmetry is near 1, Vzz's sign and axis say little."]}, "run_times": {"this_property": ["r²SCAN single point with electric field gradients (12 atoms, 216 k-points): 53 s on 4 vCPUs (Intel Xeon)."]}}